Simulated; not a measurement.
{"material": "amorphous P₀.₇Ga₀.₃O₂.₂ on GaN", "family": "amorphous insulators on GaN and silicon carbide", "design": {"channel": "GaN", "host": "P", "guest": "Ga", "share": 0.3, "nitrogen": 0}, "what": "one cell of amorphous P₀.₇Ga₀.₃O₂.₂", "formula": "Ga11O79P25", "method": "Quenched from the melt with the learned potential PET-MAD, which also gave the vibrations, and relaxed with its cell in r²SCAN (our DFT code). The gap with vibrations is from one snapshot, so its difference from the gap at rest is noisy. A gap is at Γ. It passes over one filled level for every 20 anions, and up to as many empty ones that are spread over fewer than ten atoms. The optical permittivity is from r²SCAN in VASP.", "check_against_measurements": {"summary": "Barriers for holes were compared with 18 photoemission values from three groups, mostly of simple oxides on GaN. A change of insulator within one group's values was 0.63 eV off, against 1.03 eV for predicting no change, but among the metal oxides alone it was hardly better than predicting no change. Barriers for electrons failed the same check (1.6 eV off, no better than no change), and oxynitrides, the interface's own dipole and the other properties are unchecked.", "properties": {"barrier for holes": {"bar": "missed, with an error in a change of 0.63 eV, where 0.5 was allowed and predicting no change gives 1.03", "least_change_taken_as_resolved": "0.65 eV"}}, "failed": {"barrier for electrons": "an error in a change of 1.63 eV, against a bar of 0.50 and 1.60 for predicting no change"}}, "known_limit": "Against 12 measured cases on GaN and SiC, ten of this method's conduction edges were within about 0.8 eV, as often high as low. MgO's was about 3 eV too low, and that of an oxide of Al and Ti 1.5 eV too high. So a change in the barrier for electrons between insulators was no better than predicting none.", "caveats": ["By our own rule, a cell is partly crystallised if its cations' strongest Bragg peak is over half a perfect crystal's. Glassy ones have 0.15 to 0.4 of it, and some lie between.", "The hybrid's gaps of these glasses can miss those of real films by about 2 eV either way. Silica's is 9.9 eV against a measured 8.9 (Afanas'ev and Stesmans, 2000), and MgO's barriers on GaN are 2.3 eV for holes and 0.1 for electrons, against a measured 1.2 and 2.8 (Supardan and colleagues, 2019)."], "quench_ps": 14.7, "partly_crystallised": false, "density_g_cm3": 2.761, "optical_permittivity_zz": 2.288, "gap_ev": {"r2scan": 4.494, "hse06": 5.693, "dielectric_dependent_pbe0": 8.475, "dielectric_dependent_pbe0_with_vibrations": 8.04}, "cations": {"Ga": {"anions_around": 4.727, "median_bond_angstrom": 1.887}, "P": {"anions_around": 4.0, "median_bond_angstrom": 1.537}}, "largest_force_left_ev_angstrom": 0.027, "structure_from_learned_potential": {"lattice_angstrom": [[11.968, 0.0, 0.0], [0.0, 11.968, 0.0], [0.0, 0.0, 11.968]], "sites_fractional": [["O", 0.2496, 0.1186, 0.433], ["P", 0.9274, 0.7762, 0.3665], ["P", 0.3122, 0.2192, 0.8151], ["O", 0.0042, 0.5685, 0.2089], ["O", 0.0114, 0.5529, 0.4956], ["O", 0.0235, 0.6418, 0.7358], ["O", 0.4694, 0.0319, 0.2627], ["P", 0.6246, 0.6226, 0.1148], ["O", 0.3594, 0.3404, 0.8207], ["O", 0.0391, 0.1764, 0.549], ["O", 0.3366, 0.7578, 0.6393], ["O", 0.8588, 0.0743, 0.5592], ["O", 0.532, 0.054, 0.9482], ["O", 0.7271, 0.9587, 0.9248], ["O", 0.1151, 0.7373, 0.1361], ["P", 0.8917, 0.5734, 0.4998], ["O", 0.4461, 0.4089, 0.5963], ["O", 0.9115, 0.0446, 0.8726], ["O", 0.1992, 0.6542, 0.8946], ["O", 0.8052, 0.4881, 0.4683], ["P", 0.7943, 0.0123, 0.8339], ["Ga", 0.0361, 0.4246, 0.156], ["P", 0.4505, 0.7881, 0.1197], ["O", 0.8627, 0.2858, 0.525], ["P", 0.0735, 0.3835, 0.9016], ["O", 0.8496, 0.6189, 0.6201], ["Ga", 0.4268, 0.8894, 0.639], ["Ga", 0.7292, 0.3786, 0.5483], ["P", 0.4551, 0.4079, 0.8915], ["O", 0.7166, 0.8803, 0.4987], ["O", 0.3404, 0.9224, 0.3998], ["O", 0.8568, 0.7335, 0.0473], ["O", 0.6971, 0.0562, 0.3363], ["O", 0.725, 0.3195, 0.7026], ["O", 0.5426, 0.7951, 0.579], ["Ga", 0.7802, 0.6598, 0.9323], ["O", 0.6167, 0.2492, 0.2741], ["O", 0.1744, 0.4114, 0.2305], ["O", 0.7337, 0.1335, 0.8051], ["P", 0.7924, 0.2445, 0.7731], ["O", 0.2801, 0.1956, 0.943], ["Ga", 0.092, 0.1017, 0.424], ["O", 0.9559, 0.4436, 0.8709], ["O", 0.5391, 0.4324, 0.7877], ["Ga", 0.6355, 0.9864, 0.0506], ["O", 0.0474, 0.2593, 0.902], ["O", 0.2668, 0.0743, 0.1174], ["O", 0.3102, 0.9841, 0.5944], ["P", 0.57, 0.3076, 0.3845], ["P", 0.2494, 0.0753, 0.9976], ["Ga", 0.1617, 0.581, 0.7728], ["Ga", 0.8438, 0.9197, 0.5763], ["O", 0.6464, 0.2693, 0.4807], ["O", 0.4, 0.8297, 0.2338], ["O", 0.6337, 0.5036, 0.1312], ["P", 0.7951, 0.7835, 0.1477], ["O", 0.637, 0.4953, 0.6162], ["P", 0.4438, 0.0268, 0.8649], ["P", 0.2623, 0.9984, 0.4782], ["O", 0.1456, 0.426, 0.8082], ["O", 0.9924, 0.1063, 0.3086], ["O", 0.5428, 0.8654, 0.3797], ["O", 0.7432, 0.8947, 0.132], ["O", 0.7889, 0.9475, 0.7275], ["O", 0.467, 0.9341, 0.7831], ["P", 0.2598, 0.5041, 0.2358], ["Ga", 0.4303, 0.4526, 0.4405], ["O", 0.1966, 0.611, 0.288], ["O", 0.8127, 0.2972, 0.893], ["O", 0.8837, 0.3997, 0.0638], ["O", 0.7681, 0.5052, 0.9152], ["O", 0.934, 0.8082, 0.6436], ["O", 0.5114, 0.6767, 0.1587], ["O", 0.3551, 0.4791, 0.3112], ["Ga", 0.3021, 0.6159, 0.9913], ["O", 0.7126, 0.6922, 0.1935], ["P", 0.9415, 0.1847, 0.2202], ["O", 0.4035, 0.5209, 0.9163], ["O", 0.4189, 0.139, 0.7985], ["O", 0.6411, 0.6749, 0.9967], ["O", 0.8571, 0.6797, 0.4178], ["O", 0.3858, 0.6018, 0.4939], ["O", 0.9959, 0.2976, 0.2302], ["O", 0.2257, 0.2004, 0.7329], ["O", 0.9509, 0.1314, 0.1042], ["P", 0.0899, 0.6634, 0.2293], ["O", 0.8798, 0.7983, 0.2464], ["O", 0.9064, 0.2132, 0.7151], ["P", 0.4433, 0.9272, 0.3168], ["O", 0.4465, 0.2877, 0.4019], ["P", 0.694, 0.1422, 0.2506], ["O", 0.4633, 0.5971, 0.688], ["O", 0.3302, 0.9952, 0.9249], ["O", 0.5793, 0.4372, 0.3797], ["O", 0.8151, 0.2053, 0.2443], ["O", 0.9262, 0.8794, 0.4346], ["P", 0.9156, 0.1859, 0.5775], ["P", 0.5229, 0.4805, 0.6669], ["P", 0.9163, 0.6983, 0.704], ["P", 0.356, 0.6354, 0.6126], ["O", 0.1077, 0.4253, 0.016], ["Ga", 0.0071, 0.1229, 0.9628], ["O", 0.8355, 0.7126, 0.803], ["O", 0.5094, 0.3382, 0.9744], ["O", 0.5345, 0.9932, 0.5495], ["O", 0.1344, 0.043, 0.9514], ["O", 0.3008, 0.5385, 0.1213], ["O", 0.0461, 0.7332, 0.3392], ["O", 0.2548, 0.5685, 0.6528], ["P", 0.5908, 0.8887, 0.5058], ["O", 0.5299, 0.8733, 0.0759], ["O", 0.6692, 0.1137, 0.1281], ["P", 0.8509, 0.4157, 0.9455], ["O", 0.1411, 0.9555, 0.4659], ["O", 0.3619, 0.754, 0.0385]]}, "structure_after_r2scan": {"lattice_angstrom": [[12.598, 0.256, 0.166], [0.256, 11.736, -0.203], [0.166, -0.203, 11.421]], "sites_fractional": [["O", 0.2411, 0.1541, 0.4514], ["P", 0.9196, 0.7766, 0.3604], ["P", 0.3091, 0.2213, 0.8158], ["O", 0.0119, 0.5774, 0.1928], ["O", 0.9955, 0.5162, 0.4494], ["O", 0.0399, 0.6515, 0.727], ["O", 0.5164, 0.0261, 0.2013], ["P", 0.6253, 0.61, 0.1013], ["O", 0.347, 0.3456, 0.8206], ["O", 0.0249, 0.1584, 0.5529], ["O", 0.3402, 0.7663, 0.6491], ["O", 0.8436, 0.0775, 0.5522], ["O", 0.5358, 0.0574, 0.9518], ["O", 0.7298, 0.9474, 0.9398], ["O", 0.1584, 0.716, 0.1484], ["P", 0.8892, 0.5588, 0.485], ["O", 0.4534, 0.4069, 0.6031], ["O", 0.9096, 0.0274, 0.8831], ["O", 0.174, 0.6333, 0.9262], ["O", 0.7902, 0.4936, 0.4678], ["P", 0.7955, 0.0026, 0.8491], ["Ga", 0.034, 0.4234, 0.1496], ["P", 0.4559, 0.7829, 0.1067], ["O", 0.8637, 0.2915, 0.5326], ["P", 0.069, 0.3673, 0.88], ["O", 0.8764, 0.6003, 0.6199], ["Ga", 0.4262, 0.8936, 0.6382], ["Ga", 0.7305, 0.3826, 0.5606], ["P", 0.4303, 0.4104, 0.9069], ["O", 0.7116, 0.8779, 0.5033], ["O", 0.3773, 0.0103, 0.361], ["O", 0.8393, 0.7432, 0.0366], ["O", 0.6999, 0.0687, 0.3391], ["O", 0.72, 0.3113, 0.7167], ["O", 0.5344, 0.7999, 0.5591], ["Ga", 0.7765, 0.6643, 0.9165], ["O", 0.6359, 0.2623, 0.2605], ["O", 0.1689, 0.3992, 0.2151], ["O", 0.7369, 0.1287, 0.8295], ["P", 0.7883, 0.2376, 0.7877], ["O", 0.2655, 0.2055, 0.9474], ["Ga", 0.1011, 0.1099, 0.4181], ["O", 0.9553, 0.4311, 0.857], ["O", 0.5226, 0.4319, 0.8076], ["Ga", 0.6221, 0.9866, 0.0664], ["O", 0.0478, 0.2411, 0.8698], ["O", 0.2366, 0.1009, 0.137], ["O", 0.324, 0.9877, 0.5697], ["P", 0.5784, 0.3147, 0.3771], ["P", 0.2416, 0.0879, 0.01], ["Ga", 0.1621, 0.5758, 0.7839], ["Ga", 0.836, 0.9208, 0.5734], ["O", 0.6546, 0.2852, 0.4752], ["O", 0.4204, 0.8443, 0.2303], ["O", 0.6292, 0.4877, 0.1105], ["P", 0.7769, 0.7743, 0.1495], ["O", 0.6322, 0.4945, 0.6381], ["P", 0.443, 0.0307, 0.8799], ["P", 0.2811, 0.0288, 0.4564], ["O", 0.1365, 0.4164, 0.7852], ["O", 0.0032, 0.1118, 0.3039], ["O", 0.5555, 0.8994, 0.372], ["O", 0.7073, 0.8789, 0.1584], ["O", 0.7905, 0.9423, 0.7317], ["O", 0.4542, 0.9312, 0.7929], ["P", 0.2467, 0.483, 0.2591], ["Ga", 0.4258, 0.445, 0.4449], ["O", 0.1747, 0.5889, 0.3198], ["O", 0.8169, 0.2961, 0.9088], ["O", 0.8892, 0.4219, 0.0674], ["O", 0.7782, 0.5067, 0.9017], ["O", 0.9348, 0.8028, 0.6241], ["O", 0.5182, 0.673, 0.1518], ["O", 0.3095, 0.434, 0.3556], ["Ga", 0.275, 0.6196, 0.0307], ["O", 0.7141, 0.6673, 0.1865], ["P", 0.9475, 0.1939, 0.221], ["O", 0.3778, 0.5264, 0.9324], ["O", 0.4158, 0.1424, 0.8114], ["O", 0.6421, 0.6666, 0.9819], ["O", 0.861, 0.6799, 0.4196], ["O", 0.3876, 0.6018, 0.4972], ["O", 0.9861, 0.3122, 0.2426], ["O", 0.2372, 0.1928, 0.7239], ["O", 0.9612, 0.1489, 0.0949], ["P", 0.0977, 0.6552, 0.2371], ["O", 0.8685, 0.7858, 0.239], ["O", 0.896, 0.2015, 0.7222], ["P", 0.4719, 0.9519, 0.2905], ["O", 0.4679, 0.2742, 0.3975], ["P", 0.7114, 0.1488, 0.2455], ["O", 0.4607, 0.6019, 0.6993], ["O", 0.3403, 0.0085, 0.9584], ["O", 0.5625, 0.4463, 0.3703], ["O", 0.8264, 0.205, 0.2515], ["O", 0.9134, 0.8885, 0.4243], ["P", 0.9067, 0.1811, 0.5778], ["P", 0.5197, 0.4801, 0.6816], ["P", 0.9319, 0.6968, 0.6955], ["P", 0.3585, 0.6397, 0.6227], ["O", 0.1008, 0.4018, 0.0023], ["Ga", 0.0144, 0.111, 0.9483], ["O", 0.8531, 0.7171, 0.7989], ["O", 0.4703, 0.3339, 0.994], ["O", 0.5433, 0.0047, 0.5724], ["O", 0.1449, 0.0383, 0.9492], ["O", 0.3116, 0.5351, 0.1619], ["O", 0.0383, 0.7431, 0.331], ["O", 0.2638, 0.5753, 0.6672], ["P", 0.5927, 0.9006, 0.5091], ["O", 0.526, 0.8572, 0.0393], ["O", 0.7012, 0.111, 0.1174], ["P", 0.8575, 0.4199, 0.9436], ["O", 0.1815, 0.9669, 0.4164], ["O", 0.3588, 0.7478, 0.0465]]}, "run_times": ["r²SCAN and HSE06 on the channel's crystal in our DFT code (4 atoms): 11 s on 16 vCPUs (Intel Xeon).", "melt, quench and vibrations of the glass with PET-MAD, 6 runs (115 atoms): 1,329 to 2,860 s each on 4 vCPUs (AMD EPYC, Intel Xeon).", "r²SCAN relaxation of the glass in our DFT code, 6 runs (115 atoms): 290 to 589 s each on 16 vCPUs (Intel Xeon).", "levels of the glass in our DFT code, once with HSE06 and twice with dielectric-dependent PBE0, 6 runs (115 atoms): 398 to 894 s each on 16 vCPUs (Intel Xeon).", "melt and quench of the insulator on the channel with PET-MAD, 10 runs (292 atoms): 1,514 to 2,509 s each on 16 vCPUs (AMD EPYC).", "r²SCAN relaxation of the stack in our DFT code, 10 runs (382 atoms): 618 to 1,331 s each on 16 vCPUs (Intel Xeon)."]}